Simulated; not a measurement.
{"formula": "Li7Cu2N3", "space_group": "R-3m", "property": "refractive index and optical absorption", "method": {"name": "r²SCAN by independent particles, moved to HSE06's gap, without excitons, local fields, phonons or spin–orbit coupling", "program": "dft", "known_error": "In our tests on 54 crystals with direct gaps over 1.2 eV, it missed the refractive index measured below the gap by 3% on average, while Abbe numbers were about a quarter too high, and absorption near the edge was often only half the measured."}, "notes": ["The onsets share the error of HSE06's gap. In our tests on 80 compounds of Cu or Ag, HSE06 missed the measured gap by 0.35 eV on average, and was usually too narrow.", "Coordinates of k are in the reciprocal axes of the conventional cell."], "caution": "Some of these results are doubtful; see the notes after them.", "values": {"refractive_index_at_long_wavelengths": 2.5, "electronic_permittivity": 6.32, "refractive_index_at_589_nm": 2.94, "refractive_index_at_589_nm_by_polarisation": {"across c": 2.58, "along c": 3.66}, "birefringence_at_long_wavelengths": 0.635, "birefringence_at_589_nm": 1.085, "abbe_number": null, "onset_of_direct_absorption_at_1_per_μm_eV": 1.77, "onset_above_band_gap_eV": 0.69, "onset_of_direct_absorption_at_10_per_μm_eV": 2.07, "direct_absorption_at_589_nm_per_μm": 11, "efficiency_of_an_ideal_solar_cell_0.5_μm_thick_by_direct_absorption_percent": 14.7}, "structure": {"cell": {"a": 6.331, "c": 11.074}, "sites": [["Li", "3a", 0, 0, 0], ["Li", "18g", 0.334, 0, 0.5], ["Cu", "6c", 0, 0, 0.3335], ["N", "3b", 0, 0, 0.5], ["N", "6c", 0, 0, 0.1676]], "relaxed_in": "r²SCAN", "starting_structure": "a calculated one from the Materials Project"}, "ground_state": {"method": "r²SCAN", "program": "dft", "energy_above_hull_meV_per_atom": 11, "magnetic_order": "none"}, "notes_on_the_results": {"notes": ["Every transition is moved up by 0.92 eV, which makes the least direct gap 1.69 eV, as in HSE06. The band gap in HSE06 is 1.08 eV, and without phonons nothing is absorbed between the two.", "The transition across r²SCAN's least direct gap, at the zone-boundary point k = (0.5, 0, 0.5), is weak: its Kane energy 2|p|²/m is 0.01 eV, as a mean over polarisations (0.02 across c and 0.00 along c). The first transition at that point whose mean Kane energy is 1 eV or more lies 0.09 eV higher.", "Some polarisation reaches 1 per μm at 1.76 eV, and at 2.16 eV all of them do, a spread of 0.40 eV. By axis, it is first reached at 2.16 eV across c and 1.76 eV along c.", "Up to 9 eV, the mean ε₂, smoothed by 0.1 eV, has peaks of 6.0 at 3.0 eV, 5.4 at 6.2 eV and 3.1 at 9.0 eV.", "Light of 589 nm lies above the direct gap, so the index there is the real part of a complex one, which we haven't tested and which can change fast with the wavelength. The mean index doesn't rise from 656 nm to 486, where it is 3.06 and 2.89, so it has no Abbe number.", "The mean indices, the absorption, its onsets and the efficiency are from n and k averaged over the three principal polarisations, whose permittivities are the eigenvalues of the complex tensor. The electronic permittivity is the mean of those eigenvalues in the static limit, and so needn't be the mean index squared. At 589 nm the three polarisations have indices of 2.58, 2.58 and 3.66, and coefficients 4πk/λ of 0.80, 0.80 and 30 per μm. Where the polarisations differ much, a real film or powder can be far from their mean, depending on its grains' size and orientation.", "Sunlight (AM1.5G) offers 44.5 mA/cm² above the band gap of 1.08 eV, of which a film 500 nm thick on a mirror, with no reflection at its front, absorbs 20.7 by direct transitions. With only the radiative loss of a perfect absorber with that gap, a film's efficiency would be 14.7%. With so indirect a gap a real film also absorbs with a phonon's help, as silicon does, and could be far more efficient. That is as uncertain as the absorption near the edge.", "The shift exceeds the gap that it corrects, so the strength of the absorption near the edge is uncertain.", "The remaining notes are on the crystal's structure and ground state.", "In r²SCAN, a gap as narrow as this crystal's is often half the real one, or less."]}, "run_times": {"this_property": ["HSE06 single point with band energies (12 atoms, 175 k-points, bands at 3 k-points): 18 s on 16 vCPUs (AMD EPYC).", "r²SCAN single point with independent-particle optics (12 atoms, 7×7×7 k-mesh, 68 bands, k·p interpolation between the k-points): 42 s on 4 vCPUs (Intel Xeon).", "r²SCAN single point with independent-particle optics (12 atoms, 7×7×7 k-mesh, 1 k-point for the optics, 16 empty bands): 15 s on 4 vCPUs (Intel Xeon).", "Together these used 8.6 vCPU-minutes."]}}